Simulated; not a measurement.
{"formula": "TaNi2Te2S", "space_group": "P2_1/m", "property": "Bader charges", "method": {"name": "r²SCAN+rVV10, with Bader's analysis of the density", "program": "our DFT code", "known_error": "In our tests on over 100 crystals, our DFT code's and VASP's mean charges of an element differed by 0.01 e in the median, and by about 0.3 e at most, in perchlorates, where our DFT code's match a calculation with all the electrons."}, "notes": ["Sites are numbered by element in the order of the structure's list, and are given only where an element's atoms differ by 0.05 e or more.", "A Bader charge is not an oxidation state: in a salt it's usually smaller, and in an alloy it also counts how the atoms share the space.", "Our own script averages the atoms' charges, and gives any maximum of the density on a bond between two like atoms of a non-metal or metalloid to those atoms.", "Electrons between the atoms, as in an electride, count as an atom's unless the density has a maximum there.", "The values leave out spin–orbit coupling."], "structure": {"cell": {"a": 7.224, "b": 3.693, "c": 10.032, "beta": 108.53}, "sites": [["Ni", "2e", 0.0484, 0.25, 0.4347], ["Ni", "2e", 0.585, 0.25, 0.0841], ["Ta", "2e", 0.2122, 0.25, 0.711], ["Te", "2e", 0.7063, 0.25, 0.4852], ["Te", "2e", 0.9689, 0.25, 0.1665], ["S", "2e", 0.5408, 0.25, 0.8513]], "relaxed_in": "r²SCAN+rVV10", "starting_structure": "a calculated one, made by putting other elements into a structure from the Materials Project or the Crystallography Open Database and relaxing it with the learned potential PET-OMat"}, "values": {"mean_charges_e": {"Ni": 0.0, "Ta": 1.49, "Te": -0.35, "S": -0.77}, "charges_of_unlike_sites_e": {"Ni1": -0.26, "Ni2": 0.26, "Te1": -0.3, "Te2": -0.41}, "mean_basin_volumes_Å3": {"Ni": 12.2, "Ta": 13.9, "Te": 32.2, "S": 24.1}}, "ground_state": {"method": "r²SCAN+rVV10", "program": "our DFT code", "energy_above_hull_meV_per_atom": 50, "magnetic_order": "none"}, "run_times": {"this_property": ["Our DFT code, r²SCAN+rVV10 single point with Bader charges (12 atoms, 336 k-points): 26 s on 16 vCPUs (AMD EPYC)."]}}